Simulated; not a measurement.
{"formula": "YPt4Au", "space_group": "F-43m", "property": "Bader charges", "method": {"name": "r²SCAN, with Bader's analysis of the density", "program": "our DFT code", "known_error": "In our tests on over 100 crystals, our DFT code's and VASP's mean charges of an element differed by 0.01 e in the median, and by about 0.3 e at most, in perchlorates, where our DFT code's match a calculation with all the electrons."}, "notes": ["A Bader charge is not an oxidation state: in a salt it's usually smaller, and in an alloy it also counts how the atoms share the space.", "Our own script averages the atoms' charges, and gives any maximum of the density on a bond between two like atoms of a non-metal or metalloid to those atoms.", "Electrons between the atoms, as in an electride, count as an atom's unless the density has a maximum there.", "The values leave out spin–orbit coupling."], "values": {"mean_charges_e": {"Y": 1.91, "Pt": -0.42, "Au": -0.24}, "mean_basin_volumes_Å3": {"Y": 13.7, "Pt": 18.0, "Au": 20.4}}, "structure": {"cell": {"a": 7.518}, "sites": [["Y", "4a", 0, 0, 0], ["Pt", "16e", 0.6245, 0.6245, 0.6245], ["Au", "4c", 0.25, 0.25, 0.25]], "relaxed_in": "r²SCAN", "starting_structure": "a calculated one from the Alexandria database"}, "ground_state": {"method": "r²SCAN", "program": "our DFT code", "energy_above_hull_meV_per_atom": 0, "magnetic_order": "none"}, "notes_on_the_results": {"notes": ["The remaining notes are on the crystal's structure and ground state.", "Spin–orbit coupling takes the ground state's density of states at the Fermi level from 0.47 to 0.57 per eV per atom."]}, "run_times": {"this_property": ["Our DFT code, r²SCAN single point with Bader charges (6 atoms, 1,024 k-points): 10 s on 4 vCPUs (AMD EPYC)."]}}